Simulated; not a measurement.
{"formula": "LaPdSn3", "space_group": "Cmmm", "property": "relaxed structure and formation energy", "method": {"name": "r²SCAN", "program": "dft", "known_error": "On alloys and other crystals with few anions or none in our tests, it missed measured formation enthalpies by 0.05 eV per atom and volumes by 1.5% on average. Its competing phases and elements may have used any of our builds. Put on one zero, their energies agreed within 0.13 meV per atom in nine of ten, but about one magnetic run in fifty ended in another state."}, "notes": ["A learned potential took the relaxation's first steps, and DFT finished it. No distortion of lower symmetry was looked for, except any that an order of spins or orbitals brings, so the crystal may be unstable against one.", "The values with spin–orbit coupling rest on a further run, with no atom moved. All the others leave it out.", "The hull is built from a list of measured and predicted phases of these elements, in the same method. Most of those were relaxed by a learned potential and then loosely by DFT, which in a few left the potential's cell as it was.", "In our tests the cohesive energies of 22 transition metals missed by 0.4 eV per atom on average, and a compound carries its elements' errors in proportion.", "The states at the Fermi level are averaged over about 0.1 eV.", "A label such as Sn1 counts that element's sites, in the structure's order.", "The formation energy is relative to double hcp La, fcc Pd (ferromagnetic in r²SCAN, unlike the real metal; the moments lower that metal by about 10 meV per Pd atom) and grey Sn.", "Our list of phases has no other structure of this formula, so none was compared.", "r²SCAN puts grey tin, the reference for Sn, about 0.1 eV per atom too far below white tin, the metal (against the real difference in Mehl et al., arXiv:2010.07168). So a metal's formation energy can be about 0.1 eV too high for each Sn atom, as our fit to measured intermetallics also finds, with a wide scatter. That changes its energy above the hull only where elemental Sn is a competing phase."], "structure": {"cell": {"a": 4.602, "b": 24.74, "c": 4.563}, "sites": [["La", "4i", 0, 0.1677, 0], ["Pd", "4j", 0, 0.3875, 0.5], ["Sn", "4i", 0, 0.4426, 0], ["Sn", "4j", 0, 0.0577, 0.5], ["Sn", "4j", 0, 0.2829, 0.5]], "relaxed_in": "r²SCAN", "before_relaxation": {"source": "a calculated one from the Open Quantum Materials Database", "space_group": "Cmmm", "cell": {"a": 4.625, "b": 24.936, "c": 4.557}, "sites": [["La", "4i", 0, 0.1682, 0], ["Pd", "4j", 0, 0.3865, 0.5], ["Sn", "4i", 0, 0.4425, 0], ["Sn", "4j", 0, 0.0578, 0.5], ["Sn", "4j", 0, 0.2826, 0.5]]}}, "values": {"formation_energy_eV_per_atom": -0.7, "energy_above_hull_meV_per_atom": 0, "cohesive_energy_eV_per_atom": 4.26, "band_gap_eV": 0.0, "states_at_fermi_level_per_eV_per_atom": 0.28, "unenhanced_sommerfeld_coefficient_mJ_per_K2_per_mol_of_atoms": 0.66, "density_g_per_cm3": 7.69, "volume_Å3_per_atom": 25.97, "magnetic_order": "none", "formation_energy_with_spin_orbit_eV_per_atom": -0.698, "band_gap_with_spin_orbit_eV": 0.0, "states_at_fermi_level_with_spin_orbit_per_eV_per_atom": 0.28, "dimensions_of_bonding": 3, "is_polar": false, "nearest_neighbours_Å": {"Pd–Sn": 2.59, "La–Sn": 3.46}, "neighbours": {"La": "10 Sn at 3.46 to 3.65 Å and 4 Pd at 3.52 Å", "Pd": "5 Sn (1 at 2.59, 2 at 2.66 and 2 at 2.67 Å) and 4 La at 3.52 Å", "Sn1": "2 Pd at 2.66 Å, 5 Sn (1 at 2.84 and 4 at 3.24 Å) and 2 La at 3.57 Å", "Sn2": "2 Pd at 2.67 Å, 5 Sn (1 at 2.85 and 4 at 3.24 Å) and 2 La at 3.55 Å", "Sn3": "1 Pd at 2.59 Å, 2 Sn at 2.82 Å and 6 La (4 at 3.46 and 2 at 3.65 Å)"}, "lowest_mixture_of_other_formulas": [{"formula": "La2PdSn6", "space_group": "Cmce", "share_of_atoms": 0.6, "formation_energy_eV_per_atom": -0.668, "structure_is_by_analogy": true}, {"formula": "La2Pd3Sn5", "space_group": "Ibam", "share_of_atoms": 0.333, "formation_energy_eV_per_atom": -0.794, "structure_is_from": "Alexandria"}, {"formula": "PdSn", "space_group": "Pnma", "share_of_atoms": 0.067, "formation_energy_eV_per_atom": -0.503, "structure_is_from": "the Materials Project"}], "energy_above_that_mixture_meV_per_atom": 0}, "notes_on_the_results": {"notes": ["The relaxed crystal is itself among the listed phases, one from OQMD.", "No lower state came from starting with parallel or opposed spins."]}, "run_times": {"relaxation_and_ground_state": ["The learned potential PET-MAD, first guess at the structure, which DFT may not use (10 atoms): 11 s on 4 vCPUs (AMD EPYC).", "r²SCAN single point, 9 runs (10 atoms): from 8 s (128 k-points, light settings) to 37 s (128 k-points, spin-polarised, light settings) on 4 vCPUs, summing to 2.8 min.", "r²SCAN single point, 3 runs (20 atoms, spin-polarised, light settings): from 17 s (64 k-points) to 25 s (80 k-points) on 16 vCPUs, summing to 65 s.", "r²SCAN single point (20 atoms, 98 k-points, spin-polarised, light settings): 3 s on one H100 GPU.", "r²SCAN relaxation (10 atoms, 144 k-points, 5 steps): 22 s on 4 vCPUs (Intel Xeon 6975P-C).", "r²SCAN single point with band energies (10 atoms, 243 k-points, bands at 152 k-points): 29 s on 4 vCPUs (Intel Xeon 6975P-C).", "r²SCAN single point with density of states (10 atoms, 100 k-points, 800-point k-mesh for the density of states): 23 s on 4 vCPUs (Intel Xeon 6975P-C).", "r²SCAN+SOC single point with density of states (10 atoms, 100 k-points, 800-point k-mesh for the density of states): 4.2 min on 4 vCPUs (Intel Xeon Platinum 8124M).", "Together these used 51 vCPU-minutes and 3 s of an H100."]}}